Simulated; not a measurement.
{"formula": "MoSi2", "space_group": "P6_222", "property": "a dopant's or impurity's charge states, levels and formation energy", "of": {"defect": "Sb on Si's site"}, "series": ["Guests on Si's site in MoSi2 (P6_222)", "Sb on Si's site in different crystals"], "results": {"r²SCAN": {"method": {"name": "r²SCAN supercell at one k-point, searched from several starting structures in PBEsol, corrected for its size, and set against HSE06's band edges, with the energies of the states that are stable or nearly so from a larger supercell of 162 atoms at four k-points", "program": "VASP 6.6.1 for the supercells and the alignment of the band edges, and our DFT code for the host's permittivities, gap in HSE06 and competing phases, with our own scripts for the search, the relaxations and the size correction", "known_error": "As it's run here, 16 levels of single donors were 0.12 eV from measured ones on average, or 39% of their mean depth. It gave no value for 4 more, which may be the harder ones. For impurities of all sorts it missed our pass mark in Ge, since it lacked over a fifth of the levels and it often mistook the change from one guest to another: 29 levels were 24% of the gap off on average, and mostly too high. The tests of the method as it's run here weren't blind: the calculation, and our rules for which values count, were refined after results on those cases had been seen, though nothing was fitted to them. With earlier builds and no larger supercell, a blind test missed our pass mark on 20 donors, whose depths were 0.15 eV from measured ones on average (75% of the mean depth). Formation energies were checked only for 8 interstitial 3d metals in Si, and were 0.43 eV (16%) from measured ones on average, and mostly too low.", "formation_energies": "They are VASP's, all shifted by under 0.01 eV, which is our DFT code's difference from it on single points at a charge of +1, each with its own elements. That is because VASP's PAW files here are lighter."}, "values": {"host_band_gap_in_HSE06_eV": 0.54, "stable_charges": [1, 0], "further_charges_may_be_stable": true, "transition_levels": [{"charges": "+1/0", "rests_on": "a hydrogen-like model with r²SCAN's band mass", "above_valence_band_eV": 0.54, "below_conduction_band_eV": 0.0, "kind": "shallow donor"}], "formation_energy_with_fermi_level_at_valence_band_top_eV": {"+1": 2.22, "0": 2.75}, "formation_energy_with_fermi_level_in_mid_gap_eV": 2.49, "growth_for_these_energies": {"favours_the_defect": "most", "chemical_potentials_from_elements_at_0_K_eV": {"Sb": 0.0, "Si": -0.49}, "in_equilibrium_with": ["elemental Sb", "solid Mo₅Si₃ from the Materials Project"]}}, "bader_charges": {"method": "Bader's partition of r²SCAN's density in our DFT code, on VASP's structures and spins, in units of e. They are usually much smaller than formal charges.", "doubt": "For this defect, or for many in silicon, our DFT code warned of the partition, or left some electrons in basins without a nucleus. So all these charges may be far off.", "by_the_cell's_charge": {"+1": {"guest": -0.06, "atom_that_it_replaces": -0.09, "nearest_neighbours": [{"element": "Mo", "count": 5, "mean_charge": 0.18, "in_the_perfect_crystal": 0.18}, {"element": "Si", "count": 7, "mean_charge": -0.09, "in_the_perfect_crystal": -0.09}]}}}, "second_code": {"method": "Our DFT code repeated the stable states in r²SCAN as single points on VASP's structures and spins, with its own PAW files and its own energies of the elements. It then searched each for a lower electronic state, with the spin free and the atoms held. The structures, the band edges, any change in a larger supercell and any hydrogen-like estimate are taken from the first calculation, so those aren't checked.", "formation_energy_from_the_elements_in_mid_gap": {"VASP_eV": 2.97, "dft_eV": 2.97, "difference_as_percent": 0.1}, "search_by_charge": {"+1": "It found no state more than 0.05 eV lower."}}}, "HSE06": {"method": {"name": "HSE06 supercell at one k-point, with the atoms relaxed from where r²SCAN left them after a search in PBEsol, and corrected for its size, with r²SCAN's changes of energy in a larger supercell of 162 atoms at four k-points", "program": "Our DFT code, after the semilocal runs in VASP 6.6.1, with our own scripts for the search, the relaxations and the size correction", "known_error": "As it's run here, 19 levels of single donors were 0.10 eV from measured ones on average, or 32% of their mean depth. It gave no value for 1 more, which may be the harder ones. For impurities of all sorts it missed our pass mark in Ge, since it lacked over a fifth of the levels and it often mistook the change from one guest to another: 30 levels were 24% of the gap off on average, and mostly too high. The tests of the method as it's run here weren't blind: the calculation, and our rules for which values count, were refined after results on those cases had been seen, though nothing was fitted to them. With an earlier build of VASP, no larger supercell and the atoms held, a blind test missed our pass mark on 20 donors, whose depths were 0.13 eV from measured ones on average (59% of the mean depth)."}, "values": {"host_band_gap_eV": 0.54, "stable_charges": [1, 0], "further_charges_may_be_stable": true, "transition_levels": [{"charges": "+1/0", "rests_on": "a hydrogen-like model with r²SCAN's band mass", "above_valence_band_eV": 0.54, "below_conduction_band_eV": 0.0, "kind": "shallow donor"}]}}, "DD-RSH-CAM": {"method": {"name": "DD-RSH-CAM supercell at one k-point, with the atoms relaxed from where r²SCAN left them after a search in PBEsol, and corrected for its size, with r²SCAN's changes of energy in a larger supercell of 162 atoms at four k-points", "program": "Our DFT code, after the semilocal runs in VASP 6.6.1, with our own scripts for the search, the relaxations and the size correction", "known_error": "As it's run here, 20 levels of single donors were 0.15 eV from measured ones on average, or 50% of their mean depth, and mostly too deep. For impurities of all sorts it missed our pass mark in Ge, since it lacked over a fifth of the levels and it often mistook the change from one guest to another: 30 levels were 23% of the gap off on average, and mostly too high. The tests of the method as it's run here weren't blind: the calculation, and our rules for which values count, were refined after results on those cases had been seen, though nothing was fitted to them. With an earlier build of VASP, no larger supercell and the atoms held, a blind test missed our pass mark on 17 donors, whose depths were 0.19 eV from measured ones on average (79% of the mean depth)."}, "values": {"host_band_gap_eV": 0.36, "stable_charges": [1, 0], "further_charges_may_be_stable": true, "transition_levels": [{"charges": "+1/0", "rests_on": "a hydrogen-like model with r²SCAN's band mass", "above_valence_band_eV": 0.36, "below_conduction_band_eV": 0.0, "kind": "shallow donor"}]}}}, "agreement": "The functionals r²SCAN, HSE06 and DD-RSH-CAM agree that this defect can turn positive (a donor level), and that it is stable at a charge of +1 and 0. A level counts here however deep it is, and needn't dope the crystal. Further charges may be stable in each. The one level that can be compared is (+1/0): r²SCAN, HSE06 and DD-RSH-CAM make it shallow by the same hydrogen-like model, and differ by under 1% of the gap. These results aren't independent: the hybrids start from r²SCAN's structures and spins, or from each other's, and try no other charge, and r²SCAN takes HSE06's band edges.", "formation_energy_from_the_elements_in_mid_gap": {"about": "The guest comes from its element at 0 K, and any atom that it replaces returns to its own, so no compound limits their chemical potentials. The Fermi level is in the middle of HSE06's gap, and each method has its own lowest charge there. The elements have r²SCAN's structures and magnetic orders in each method, but for weak moments and moves worth under 0.05 eV, and any change that r²SCAN found in a larger supercell is added in each. Unless it's noted otherwise, the r²SCAN and rev-vdW-DF2 values are VASP's, shifted by our DFT code's difference from it on single points in r²SCAN. The HSE06 value comes from the same code and supercells as its levels, with no dispersion forces. The rev-vdW-DF2 value comes from single points in VASP on r²SCAN's structures and spins, at each charge within 0.5 eV of the lowest in r²SCAN. HSE06's and rev-vdW-DF2's formation energies haven't been checked against measurements.", "r²SCAN": {"program": "VASP, shifted towards our DFT code", "charge": 1, "energy_eV": 2.97}, "HSE06": {"program": "our DFT code", "charge": 1, "energy_eV": 2.88, "by_charge_with_fermi_level_at_valence_band_top_eV": {"+1": 2.62}}, "rev-vdW-DF2": {"program": "VASP, shifted towards our DFT code", "charge": 1, "energy_eV": 3.1}, "agreement": {"on_the_sign": "they agree", "spread_eV": 0.22, "spread_as_percent_of_the_mean_size": 7}}, "explaining_quantities": {"about": "These are for the first supercell, and the charges that came out stable, except those whose energy is only an estimate. Each functional relaxes from the last one's structure, and stops once it's predicted to gain under 8 meV more (16 in r²SCAN, after its first step), so distances may be a few hundredths of an Å off its own minimum, or still the last one's. One k-point can split bonds that should be equal, by as much as 6% for a soft centre in a narrow gap, and so a splitting of that size doesn't show a real distortion. A guest's move off its site may be false too. Orbitals are Kohn–Sham ones at the supercell's one k-point, which misses the band edges, and count from that functional's own valence-band top with no correction for the cell's charge, so they aren't transition levels. The nearest atoms needn't all be bonded.", "host_band_edges_on_r²SCAN's_structure_with_the_mean_potentials_aligned": {"r²SCAN": {"valence_band_top_eV": 0.0, "conduction_band_bottom_eV": 0.16}, "HSE06": {"valence_band_top_eV": -0.21, "conduction_band_bottom_eV": 0.32}}, "host_static_permittivity_in_r²SCAN_principal_values": [47.0, 55.0, 55.0], "r²SCAN": {"moments_and_shares": "within VASP's atomic spheres", "nearest_atoms_of_the_replaced_atom_Å": {"Si": [2.54, 2.56, 2.6, 2.66, 2.68, 3.14, 3.15], "Mo": [2.56, 2.57, 2.63, 2.64, 2.67]}, "by_charge": {"+1": {"no_atom_moved_in_this_functional": true, "nearest_atoms_Å": {"Mo": [2.63, 2.64, 2.67, 2.68, 2.72], "Si": [2.67, 2.68, 2.7, 2.76, 2.78, 3.15, 3.15]}, "guest_off_its_site_Å": 0.01, "largest_move_of_a_host_atom_Å": 0.13, "the_cell's_moment_μB": 0, "highest_filled_orbital": {"eV": -0.36, "percent_on_the_guest": 0}, "lowest_empty_orbital": {"eV": 0.54, "percent_on_the_guest": 1}}}}, "HSE06": {"moments_and_shares": "Hirshfeld's and Voronoi's, in our DFT code", "nearest_atoms_of_the_replaced_atom_Å": {"Si": [2.54, 2.56, 2.6, 2.66, 2.68, 3.14, 3.15], "Mo": [2.56, 2.57, 2.63, 2.64, 2.67]}, "by_charge": {"+1": {"no_atom_moved_in_this_functional": true, "nearest_atoms_Å": {"Mo": [2.63, 2.64, 2.67, 2.68, 2.72], "Si": [2.67, 2.68, 2.7, 2.76, 2.78, 3.15, 3.15]}, "guest_off_its_site_Å": 0.01, "largest_move_of_a_host_atom_Å": 0.13, "the_cell's_moment_μB": 0, "highest_filled_orbital": {"eV": -0.4, "percent_on_the_guest": 0}, "lowest_empty_orbital": {"eV": 0.92, "percent_on_the_guest": 1}}}}, "DD-RSH-CAM": {"moments_and_shares": "Hirshfeld's and Voronoi's, in our DFT code", "nearest_atoms_of_the_replaced_atom_Å": {"Si": [2.54, 2.56, 2.6, 2.66, 2.68, 3.14, 3.15], "Mo": [2.56, 2.57, 2.63, 2.64, 2.67]}, "by_charge": {"+1": {"no_atom_moved_in_this_functional": true, "nearest_atoms_Å": {"Mo": [2.63, 2.64, 2.67, 2.68, 2.72], "Si": [2.67, 2.68, 2.7, 2.76, 2.78, 3.15, 3.15]}, "guest_off_its_site_Å": 0.01, "largest_move_of_a_host_atom_Å": 0.13, "the_cell's_moment_μB": 0, "highest_filled_orbital": {"eV": -0.39, "percent_on_the_guest": 0}, "lowest_empty_orbital": {"eV": 0.72, "percent_on_the_guest": 2}}}}}, "structure": {"host": {"relaxed_in": "r²SCAN", "relaxed_by": "our DFT code", "cell": {"a": 4.584, "c": 6.577}, "sites": [["Mo", "3c", 0.5, 0, 0], ["Si", "6i", 0.1639, 0.3278, 0]], "starting_structure": "a calculated one from the Materials Project"}, "defect_in_r²SCAN": {"supercell_vectors_Å": [[0.0, -7.94, -6.577], [0.0, -7.94, 6.577], [-9.168, 0.0, -6.577]], "the_16_nearest_atoms_from_the_guest_by_charge_Å": {"+1": [["Mo", 1.17, 0.72, 2.24], ["Mo", -1.19, 0.71, -2.25], ["Si", 1.18, -0.68, -2.3], ["Mo", 2.33, -1.31, 0.0], ["Mo", -2.33, -1.32, 0.0], ["Si", -1.21, -0.68, 2.3], ["Si", -0.02, -2.7, 0.0], ["Mo", 0.0, 2.72, 0.01], ["Si", 2.36, 1.43, 0.01], ["Si", -2.38, 1.43, -0.02], ["Si", 1.14, -1.95, 2.2], ["Si", -1.14, -1.95, -2.2], ["Si", 1.17, 2.04, -2.2], ["Si", -1.17, 2.04, 2.2], ["Mo", 1.14, -3.27, -2.2], ["Mo", -1.16, -3.27, 2.2]]}}}, "notes": {"on all the methods": ["Charges from +1 to −1 were calculated, in a supercell of 72 atoms whose images lie 10.3 Å apart. There, at one mean-value k-point, away from Γ, VASP relaxed 24 defect structures with PBEsol, and then, with r²SCAN, the best at each charge that the defect held. A relaxation stops, often at its first step in the second functional, once it is predicted to gain under 4 meV more in the first or 8 meV in the second (16 after its first step), and that gain is counted. One that runs out of steps may have up to 50 meV left. The size correction (after Kumagai and Oba) uses a static permittivity of 47 to 55 by axis. That permittivity may not be converged. Of the structures in PBEsol, 8 began from random distortions, at charges of +1 and 0. Where PBEsol left other forms near the best there, the lowest few were relaxed in r²SCAN too. That stage found no clearly lower state that is counted.", "At a charge of +1, it has 5 Mo at 2.63 to 2.72 Å and 7 Si at 2.67 to 3.15 Å, where Si had 7 Si at 2.55 to 3.14 Å and 5 Mo at 2.57 to 2.67 Å.", "At a charge of −1 the extra electrons spread widely from each of the search's usual starting structures that settled in PBEsol, whose conduction band lies too low. So four distorted starting structures were relaxed again at a k-point where that band lies 0.08 eV higher. None gave a settled structure with those electrons localised in the gap. A DX centre isn't ruled out.", "Only the nearest neighbours are listed, so longer bonds may be left out.", "Every value leaves out spin–orbit coupling, which in r²SCAN hardly changes the host's gap.", "The host was relaxed with its symmetry kept. On a coarser k-mesh that both codes took, VASP's gap with the supercell's PAW files differs from our DFT code's in HSE06 by +0.002 eV (+0.4%), and in DD-RSH-CAM by −0.005 eV (−1.4%).", "DD-RSH-CAM's share of exact exchange comes from the electronic permittivity in r²SCAN, and wasn't made self-consistent. Fitted to the screening in the random-phase approximation on r²SCAN's bands, its inverse range is 1.50 Å⁻¹.", "The search can still miss a lower structure. In 91 settled defects of a random sample, twelve further random starting structures at each charge that they held lowered the least energy at some Fermi level by over 0.1 eV in 11, in r²SCAN's first supercell. The median of those falls was 0.4 eV (17% of the gap), and the largest 1.9 eV. Counting unstable charges too, 27 of 424 states fell by over 0.1 eV. This record's values include no such further random structures.", "To scale any error here, 0.1 eV is 19% of this crystal's gap in HSE06. The tests and other runs of ours that the methods' notes cite mostly used earlier builds of the programs."], "on r²SCAN": ["Aligned by the mean electrostatic potential, HSE06's valence-band top lies 0.21 eV below r²SCAN's, and its conduction-band bottom 0.16 eV above r²SCAN's, whose gap is 0.16 eV with the supercell's settings. Unless it is said below, a deep level stays put while those edges move, so its depth changes by that edge's shift.", "With r²SCAN, VASP also relaxed the states that are stable or nearly so in a larger supercell, of 162 atoms whose images lie 13.2 Å apart, and corrected them likewise. That changed their energies by −0.02 eV at +1 and −0.17 eV at 0. In that cell they and the perfect crystal were last relaxed with four k-points in place of one, which by itself changed their energies by up to 0.01 eV, except that a state with a trapped or a widely spread carrier kept one, and takes that change from a state without it. The results include those changes, while the structures are the first cell's. Any other charge takes the change of the nearest one that was repeated. Counting from the valence-band top, the first cell alone gave (+1/0) shallow, under 0.01 eV from the conduction-band bottom by a hydrogen-like model.", "The level (+1/0) is shallow: no deeper state of its electron was found by a search that began in PBEsol, and a hydrogen-like model with a calculated band mass of 0.42 free-electron masses binds it by under 0.01 eV.", "With the Fermi level at the valence-band top, the formation energy is 3.74 eV at a charge of −1. By these runs that charge is never stable, and in a larger cell the defect may not keep it.", "The chemical potentials rest on energies at 0 K in r²SCAN, by our DFT code, of the elements, the host and any competing phases, each relaxed within its symmetry and searched for lower magnetic states in small cells. Those phases were picked from lists of known and predicted crystals by earlier calculations and learned potentials' estimates, so one may have been missed. Unmeasured cells that seem to be only the host with a little of the guest weren't counted."], "on HSE06": ["Our DFT code then relaxed the perfect cell and three of the defect's structures in HSE06, on the same lattice. The perfect cell's atoms hardly moved. The valence-band top and the gap of 0.54 eV are HSE06's by our DFT code for the crystal's own cell, whose atoms were relaxed likewise, but on a k-mesh and with its symmetry kept. That hardly changed the gap.", "At each structure's end our DFT code searched for a lower electronic state, with the net spin free. The atoms were held in that search, so it can miss a state that is lower only once they have moved. For the states that count it found none more than 0.03 eV lower.", "With r²SCAN, VASP also relaxed the states that are stable or nearly so in a larger supercell, of 162 atoms whose images lie 13.2 Å apart, and corrected them likewise. That changed their energies by −0.02 eV at +1 and −0.17 eV at 0. In that cell they and the perfect crystal were last relaxed with four k-points in place of one, which by itself changed their energies by up to 0.01 eV, except that a state with a trapped or a widely spread carrier kept one, and takes that change from a state without it. HSE06 wasn't run in that cell, and its energies at those charges are given the same changes. Any other charge takes the change of the nearest one that was repeated.", "As the Fermi level rises through the gap, the defect's charge goes from +1 to 0. (+1/0) is shallow: no deeper state of its electron was found, and a hydrogen-like model with a calculated band mass of 0.42 free-electron masses binds it by under 0.01 eV. No negative state was found to be stable in the gap (though the crossing (+1/−1) lies only 0.05 eV inside the conduction band).", "Counting from the valence-band top, the study from r²SCAN's energies, in the same gap, has (+1/0) shallow, under 0.01 eV from the conduction-band bottom by a hydrogen-like model.", "The defect's own relaxation in HSE06 gained 0.00 eV at +1, 0.02 eV at 0 and 0.05 eV at −1.", "A shallow level's depth isn't the hybrid's own, since the model takes the mass and permittivity that the study in r²SCAN used."], "on DD-RSH-CAM": ["Our DFT code then relaxed the perfect cell and three of the defect's structures in DD-RSH-CAM, on the same lattice. The perfect cell's atoms hardly moved. The valence-band top and the gap of 0.36 eV are DD-RSH-CAM's by our DFT code for the crystal's own cell, whose atoms were relaxed likewise, but on a k-mesh and with its symmetry kept. That hardly changed the gap. DD-RSH-CAM's share of exact exchange falls from 100% at short range to 4% at long range, which is the inverse of the crystal's electronic permittivity, and is half way between at 0.3 Å. Where a band edge is made of d levels whose shell isn't full, DD-RSH-CAM's gap can be far too wide: by 1 to 3 eV in the monoxides from MnO to NiO (Liu et al., 2020, J. Phys.: Condens. Matter 32, 015502). In our tests it is 0.7 eV too wide in TiO₂, whose shell is empty, and in LiCoO₂, whose cobalt has no moment, it is 6.5 eV where HSE06 gives 4.2.", "At each structure's end our DFT code searched for a lower electronic state, with the net spin free. The atoms were held in that search, so it can miss a state that is lower only once they have moved. For the states that count it found none more than 0.03 eV lower.", "With r²SCAN, VASP also relaxed the states that are stable or nearly so in a larger supercell, of 162 atoms whose images lie 13.2 Å apart, and corrected them likewise. That changed their energies by −0.02 eV at +1 and −0.17 eV at 0. In that cell they and the perfect crystal were last relaxed with four k-points in place of one, which by itself changed their energies by up to 0.01 eV, except that a state with a trapped or a widely spread carrier kept one, and takes that change from a state without it. DD-RSH-CAM wasn't run in that cell, and its energies at those charges are given the same changes. Any other charge takes the change of the nearest one that was repeated.", "As the Fermi level rises through the gap, the defect's charge goes from +1 to 0. (+1/0) is shallow: no deeper state of its electron was found, and a hydrogen-like model with a calculated band mass of 0.42 free-electron masses binds it by under 0.01 eV. No negative state was found to be stable in the gap (though the crossing (+1/−1) lies only 0.10 eV inside the conduction band).", "Counting from the valence-band top, the study from r²SCAN's energies, in HSE06's gap of 0.5 eV, has (+1/0) shallow, under 0.01 eV from the conduction-band bottom by a hydrogen-like model.", "The defect's own relaxation in DD-RSH-CAM gained 0.00 eV at +1, 0.01 eV at 0 and 0.01 eV at −1.", "A shallow level's depth isn't the hybrid's own, since the model takes the mass and permittivity that the study in r²SCAN used."]}, "run_times": ["HSE06 single point, with a search for lower states, in our DFT code (72 atoms): 204 s on 8 vCPUs (AMD EPYC).", "HSE06 relaxation, with a search for lower states, in our DFT code, 4 runs (72 atoms): 83 to 602 s each on 8 vCPUs (AMD EPYC, Intel Xeon).", "HSE06 band edges of the host in our DFT code, 2 runs (9 atoms): 5 to 23 s each on 16 vCPUs (AMD EPYC, Intel Xeon).", "HSE06 relaxation of the host's own cell in our DFT code (9 atoms): 14 s on 8 vCPUs (AMD EPYC).", "DD-RSH-CAM single point, with a search for lower states, in our DFT code (72 atoms): 238 s on 8 vCPUs (AMD EPYC).", "DD-RSH-CAM relaxation, with a search for lower states, in our DFT code, 4 runs (72 atoms): 83 to 664 s each on 8 vCPUs (AMD EPYC, Intel Xeon).", "DD-RSH-CAM band edges of the host in our DFT code (9 atoms): 10 s on 16 vCPUs (AMD EPYC).", "DD-RSH-CAM relaxation of the host's own cell in our DFT code (9 atoms): 30 s on 8 vCPUs (Intel Xeon).", "DD-RSH-CAM band edges of the host in our DFT code (9 atoms): 13 s on 8 vCPUs (AMD EPYC).", "HSE06 single point of a reference in our DFT code, 2 runs (2 atoms): 7 to 18 s each on 8 vCPUs (AMD EPYC).", "r²SCAN single point, with a search for lower states, in our DFT code, 2 runs (72 atoms): 38 to 55 s each on 8 vCPUs (AMD EPYC, Intel Xeon).", "r²SCAN single point of a reference in our DFT code, 2 runs (2 atoms): 3 to 7 s each on 8 vCPUs (AMD EPYC)."]}